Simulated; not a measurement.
{"formula": "Na2Sc2Sb2O", "space_group": "I4/mmm", "property": "Mössbauer parameters", "of": {"nucleus": "121Sb"}, "method": {"name": "r²SCAN", "program": "dft", "known_error": "In our tests its isomer shifts missed 16 measured ones by 0.5 mm/s on average, and its quadrupole couplings missed 83 measured ones of various elements, three of them Sb's, by 10% in the median."}, "notes": ["The parameters are for atoms at rest. Velocities are for the γ ray of 37.13 keV. The coupling is eQVzz, for the ground level's tabulated quadrupole moment Q of −543 mb (Stone, IAEA, INDC(NDS)-0833, 2021).", "The isomer shift is against InSb, from the density at the nucleus by a straight line that is fitted to the measured shifts of 16 sites. In our tests that line put InSb itself at +0.47 mm/s, and not at zero. How well it ranks similar crystals hasn't been tested.", "Spin–orbit coupling is left out, which can move the gradients at and beside Sb. In our tests it moved some heavy elements' by next to nothing, and Bi's in Bi₂Se₃ by over half."], "caution": "Some of these results are doubtful; see the notes after them.", "values": {"sites": {"Sb": {"isomer_shift_mm_per_s": 1.18, "quadrupole_coupling_mm_per_s": 0.38, "Vzz_1e21_V_per_m2": -0.87, "asymmetry": 0, "Vzz_axis": "along c (towards a neighbouring Na)"}}}, "structure": {"cell": {"a": 4.4, "c": 16.301}, "sites": [["Na", "4e", 0, 0, 0.1773], ["Sc", "4c", 0, 0.5, 0], ["Sb", "4e", 0, 0, 0.3752], ["O", "2a", 0, 0, 0]], "relaxed_in": "r²SCAN", "starting_structure": "a calculated one, made by putting other elements into a structure from the Materials Project or the Crystallography Open Database and relaxing it with the learned potential PET-OMat"}, "ground_state": {"method": "r²SCAN", "program": "dft", "energy_above_hull_meV_per_atom": 20, "magnetic_order": "none"}, "notes_on_the_results": {"notes": ["At Sb, a coarser mesh of k-points changes the quadrupole coupling by 0.04 mm/s.", "By Löwdin's projections, Sb's valence shell holds 1.66 s and 4.31 p electrons, of which the p orbital along the axis of Vzz holds 1.44 electrons, and the two across it 1.43 each on average. These counts move charge from anions to cations, so they compare only between sites with like neighbours, and to about 0.03 electron. In our tests an imbalance of under 0.2 electron followed the gradient poorly. In a few test crystals an s electron was worth about −19 mm/s of shift, and a p electron +1.", "The remaining notes are on the crystal's structure and ground state.", "The ground state's bands, in r²SCAN, touch or overlap only slightly, and that functional can close a real gap."]}, "run_times": {"this_property": ["r²SCAN single point with electric field gradients (7 atoms, 2,700 k-points): 7 s on 16 vCPUs (Intel Xeon).", "r²SCAN single point with electric field gradients (7 atoms, 1,200 k-points): 27 s on 4 vCPUs (Intel Xeon).", "r²SCAN single point (7 atoms, 576 k-points): 20 s on 4 vCPUs (Intel Xeon).", "Together these used 5.0 vCPU-minutes."]}}